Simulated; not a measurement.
{"formula": "SrIn2P2", "space_group": "P6_3/mmc", "property": "point defect", "of": {"defect": "interstitial H"}, "method": {"name": "HSE06 supercell at one k-point, with the atoms held where r²SCAN+rVV10 left them after a search in PBEsol, and corrected for its size", "program": "VASP 6.6.1, with our DFT code for the band gap and the permittivities, and pydefect 0.10.1 for the correction", "known_error": "Hydrogen's levels were 0.09 eV from measured ones on average in eight semiconductors."}, "notes": ["Charges from +1 to −1 were calculated, in a supercell of 70 atoms whose images lie 10.9 Å apart. There, at one mean-value k-point, away from Γ, VASP relaxed twelve defect structures with PBEsol, and then, with r²SCAN+rVV10, the best at each charge that the defect held. A relaxation stops, often at its first step in the second functional, once it is predicted to gain under 4 meV more in the first or 8 meV in the second, and that gain is counted. One that runs out of steps may have up to 50 meV left. The size correction (after Kumagai and Oba) uses a static permittivity of 14.6 to 17.9 by axis.", "Only its likeliest places were calculated, so a lower one may have been missed. Only the nearest neighbours are listed, so longer bonds may be left out."], "caution": "Some of these results are doubtful; see the notes after them.", "values": {"host_band_gap_eV": 1.02, "stable_charges": null, "transition_levels": [{"charges": "+1/-1", "above_valence_band_eV": null, "below_conduction_band_eV": null}]}, "structure": {"cell": {"a": 4.105, "c": 17.855}, "sites": [["Sr", "2a", 0, 0, 0], ["In", "4f", "1/3", "2/3", 0.1722], ["P", "4f", "1/3", "2/3", 0.6087]], "relaxed_in": "r²SCAN+rVV10", "starting_structure": "a measured one from the Crystallography Open Database"}, "ground_state": {"method": "r²SCAN+rVV10", "program": "our DFT code", "energy_above_hull_meV_per_atom": 0, "magnetic_order": "none"}, "notes_on_the_results": {"notes": ["VASP then ran HSE06 on three of the defect's structures and on the perfect cell, with the atoms held. Those are the states that were stable in r²SCAN or might become so, and the hybrid hasn't tested any other charge. The valence-band top is the perfect cell's highest level, moved by r²SCAN's step from its k-point to the true top, and the gap of 1.0 eV is HSE06's by our DFT code.", "As the Fermi level rises through the gap, the defect's charge seems to go from +1 to −1. (+1/−1) isn't settled: at a charge of 0, not every starting structure settled in the search for a distortion that traps its hole. Whatever that state's energy, the charges +1 and −1 cross 0.39 eV above the valence-band top and 0.62 eV below the conduction-band bottom, so the acceptor level is at least that deep. The charge of +1 may not be stable at all, since the state at a charge of 0 may lie lower.", "Counting from the valence-band top, the study from r²SCAN+rVV10's energies, in the same gap, has (+1/−1) unsettled at 0.32 eV.", "At a charge of +1, it has 1 P at 1.47 Å. At a charge of −1, it has 3 Sr at 2.29 Å and 1 In at 2.32 Å.", "Not every starting structure settled in the search for a distortion that traps a hole at a charge of −1, so a lower state at a charge of 0 may have been missed. In r²SCAN+rVV10 the lowest state at a charge of −1 came from the proton's own structure, and lies 0.34 eV below the best from the other starting structures.", "The remaining notes are on the crystal's structure and ground state.", "Learned potentials relaxed some other structures of this formula and put them higher, and DFT didn't calculate them, so one may still be lower.", "At its size, the gap in r²SCAN+rVV10 is typically 20 to 40% too narrow, by our tests, and can be under half the real one."]}, "run_times": {"this_property": ["Our DFT code, r²SCAN single point, 2 runs (10 atoms): 7 s (72 k-points) and 9 s (243 k-points) on 4 vCPUs (AMD EPYC).", "Our DFT code, r²SCAN single point with band energies, 3 runs (10 atoms): from 9 s (128 k-points, bands at 13 k-points) to 19 s (128 k-points, bands at 66 k-points) on 4 vCPUs (AMD EPYC), summing to 38 s.", "Our DFT code, HSE06 single point with band energies (10 atoms, 98 k-points, bands at 1 k-point): 42 s on 16 vCPUs (AMD EPYC).", "Our DFT code, r²SCAN DFPT Γ-point phonons, permittivity and Born charges with their ground state (10 atoms, 128 k-points, further k-points of its own for the field's response): 60 s on 16 vCPUs (AMD EPYC).", "pydefect, finite-size charge corrections, 16 runs: 2 to 3 s each on 4 vCPUs, summing to 34 s.", "Its runs, timed or not, include those on the perfect crystal, and the semilocal search for the defect's structures."]}}